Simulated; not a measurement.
{"formula": "CsZnMnCl5", "space_group": "C2/c", "property": "Bader charges", "method": {"name": "r²SCAN+U+rVV10 (U = 1.7 eV on Mn), with Bader's analysis of the density", "program": "our DFT code", "known_error": "In our tests on over 100 crystals, our DFT code's and VASP's mean charges of an element differed by 0.01 e in the median, and by about 0.3 e at most, in perchlorates, where our DFT code's match a calculation with all the electrons."}, "notes": ["A Bader charge is not an oxidation state: in a salt it's usually smaller, and in an alloy it also counts how the atoms share the space.", "Our own script averages the atoms' charges, and gives any maximum of the density on a bond between two like atoms of a non-metal or metalloid to those atoms.", "The remaining notes are on the crystal's structure and ground state.", "In our tests on five chlorides and bromides, the gap in r²SCAN with a U was up to 1.5 eV too narrow.", "r²SCAN+U+rVV10 can choose the wrong magnetic order, or give one to a crystal that really has none."], "structure": {"cell": {"a": 8.85, "b": 11.838, "c": 9.155, "beta": 111.82}, "sites": [["Cs", "4e", 0, 0.3498, 0.25], ["Zn", "4e", 0, 0.6933, 0.25], ["Mn", "4a", 0, 0, 0], ["Cl", "4e", 0, 0.0652, 0.25], ["Cl", "8f", 0.1032, 0.1981, 0.6048], ["Cl", "8f", 0.1951, 0.4132, 0.9338]], "relaxed_in": "r²SCAN+U+rVV10 (U = 1.7 eV on Mn)", "starting_structure": "a calculated one from the Alexandria database"}, "values": {"mean_charges_e": {"Cs": 0.87, "Zn": 1.19, "Mn": 1.47, "Cl": -0.71}, "mean_basin_volumes_Å3": {"Cs": 36.4, "Zn": 12.6, "Mn": 11.8, "Cl": 31.9}}, "ground_state": {"method": "r²SCAN+U+rVV10", "program": "our DFT code", "energy_above_hull_meV_per_atom": 43, "magnetic_order": "antiferromagnetic"}, "run_times": {"this_property": ["Our DFT code, r²SCAN+U+rVV10 single point with Bader charges (32 atoms, 48 k-points, spin-polarised): 2.8 min on 16 vCPUs (Intel Xeon)."]}}